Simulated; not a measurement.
{"material": "amorphous SiO₂/largely crystalline HfO₂ with an oxide layer of 50% Dy and 50% Ga", "family": "dipole layers between amorphous silica and largely crystalline hafnia", "design": {"dopant": "Ga", "codopant": "Dy", "share": 50}, "added_cations_1e14_per_cm2": {"Dy": 3.63, "Ga": 3.63}, "method": "Learned potentials made this structure. NEP89 quenched the two films, and PET-MAD relaxed them, and then, with every mass set to 25 u, melted the middle of the stack at 5000 K, held it at 3200 K for 4.5 ps, cooled it to 1400 K in 9 ps and then to 100 K, and relaxed it. r²SCAN in our DFT code at 500 eV (PAW, Γ point, dipole correction) then relaxed it for up to 12 steps, towards 0.12 eV/Å. Atoms tagged 0 stayed where the potentials put them, and those tagged 2 moved as one body. The undoped stacks' and crystalline oxides' values were calculated beforehand in our DFT code, with the same PAW files. A threshold shift is the vacuum step of a blank, which is the same stack with a layer of HfO₂, less this stack's. The learned potential is poor for open 4f shells, so it melted Y in place of Dy, and only the DFT relaxation tells the two apart. There Dy is trivalent, with its 4f electrons held in the core, so their levels are left out of the gap.", "check_against_measurements": "This method missed its check: for six elements, differences between mean shifts were 0.32 V off, where 0.25 was allowed and predicting no change gives 0.44. That supports a large change's direction, and not its size. The other quantities are unchecked. Measured with Dy alone, in other stacks: about −0.25 V from a 1 nm cap, of which an unknown share reached the interface (Van Elshocht et al., Journal of Vacuum Science and Technology B 27, 209, 2009). No measured shift was compared for Ga.", "limits": "There is no silicon channel, gate metal or fixed charge, and the layer was put at the interface by hand. The potentials have no explicit long-range electrostatics. PET-MAD's energies favour large dipoles more than r²SCAN's do, so it probably exaggerates differences between layers. The slab's free faces can set its gap. The melt's height is fixed by an assumed volume for each oxide, which the added thickness mostly repeats.", "note": "This is one small glass. Its step scatters from glass to glass by 0.6 to 1.2 V, depending on the layer, so only the mean of many is a prediction. A state's shares are as our DFT code divides it among the atoms, and another division would give other shares.", "caution": "Some of these results are doubtful; see the notes after them.", "zero_of_the_shifts": "The blank only adds HfO₂ to HfO₂, which should shift nothing, yet its vacuum step lies 0.26 ± 0.05 V from that of the stack with no layer, for an unknown cause. So the zero of these shifts is unsure by about that much, and those from the blank were mostly more negative than the measured ones. This layer's mean shift is negative from the blank and positive from the stack with no layer, so the calculation doesn't show which way it moves a threshold.", "threshold_shift_of_all_cells_V": {"mean": -0.204, "standard_error": 0.069, "cells": 127, "mean_from_the_stack_with_no_layer": 0.061}, "r2SCAN": {"vacuum_step_hafnia_less_silica_eV": -2.28, "slab_gap_eV": 3.451, "highest_filled_state_shares": {"Si": 0.01, "O": 0.95, "Hf": 0.0, "Dy": 0.0, "Ga": 0.04}, "lowest_empty_state_shares": {"Si": 0.0, "O": 0.45, "Hf": 0.55, "Dy": 0.0, "Ga": 0.0}, "threshold_shift_V": 0.74, "largest_force_left_eV_per_angstrom": 0.084, "dopants": {"Dy": {"effective_coordination_number": 5.19, "oxygen_bond_angstrom": 2.269, "share_of_its_oxygens_on_Si": 0.4, "share_of_its_oxygens_on_Hf": 0.6}, "Ga": {"effective_coordination_number": 3.81, "oxygen_bond_angstrom": 1.85, "share_of_its_oxygens_on_Si": 0.29, "share_of_its_oxygens_on_Hf": 0.5}}, "Si_O_Si_bridges": 42, "oxygens_on_one_Si": 12, "O_O_bonds": 0}, "structure_from_the_learned_potentials": {"cell_angstrom": [10.5, 10.5, 30.0], "elements": "Si O Si O O O O Si Si Si O Si Si O O O O O Si O O O Si Si O O Si O O Si Si O Si O O O O O Si O O Si O O O O O Si Si O O O O Si Si O O O O O O Si Si O O O O Si O Si O O O Hf Hf O Hf Hf O Hf Hf O O O O O O O O O Hf Hf Hf O O O O O O O Hf Hf Hf Hf O O O O Hf O O O Hf O O Hf O O O O O Hf O O O O O Hf O O O O Hf O Hf Hf Hf Hf O O O O O Hf O Dy O O Dy O O Ga O Ga Ga O O O O Dy Dy Ga O O", "tags": "11111001000011011001110101010110000100111000010100101100000111001011101122211121121121111122211112121112121211111212221211212212111211111211122111111111111111111111", "positions_angstrom": [[6.257, 6.999, 9.889], [5.87, 0.553, 14.874], [2.085, 4.922, 12.177], [3.426, 1.28, 12.578], [7.3, 0.349, 10.339], [4.228, 0.771, 6.411], [3.615, 0.023, 8.766], [0.199, 5.189, 10.008], [8.544, 1.323, 6.527], [1.654, 8.799, 7.032], [7.317, 7.693, 6.508], [6.32, 3.353, 6.563], [8.549, 3.628, 11.248], [7.247, 3.099, 10.459], [10.498, 6.438, 8.952], [4.67, 6.959, 9.583], [9.224, 4.604, 10.16], [3.289, 8.769, 6.862], [4.272, 9.977, 7.381], [6.392, 8.592, 10.033], [0.81, 0.785, 12.589], [9.584, 2.429, 11.557], [1.027, 1.058, 6.243], [5.901, 3.064, 9.606], [3.034, 5.487, 8.428], [4.915, 2.103, 10.496], [7.544, 6.204, 7.151], [6.564, 6.251, 11.26], [8.376, 9.32, 8.392], [4.935, 1.509, 11.984], [6.236, 2.188, 14.618], [3.107, 3.1, 7.537], [0.102, 6.146, 7.373], [7.594, 2.522, 5.979], [7.888, 10.376, 6.111], [8.614, 7.164, 14.024], [9.104, 5.886, 6.844], [1.35, 9.315, 8.573], [2.012, 1.699, 11.865], [9.786, 0.157, 10.355], [0.786, 5.605, 11.448], [2.081, 4.222, 8.073], [1.308, 1.248, 7.848], [0.946, 4.78, 7.065], [2.177, 1.953, 5.464], [1.876, 3.275, 12.109], [8.712, 1.345, 8.172], [6.625, 9.642, 11.208], [7.343, 9.203, 7.112], [6.665, 4.953, 6.571], [5.819, 2.376, 13.047], [1.139, 9.95, 5.984], [5.364, 10.42, 11.942], [3.978, 5.529, 9.734], [8.544, 0.18, 9.296], [5.803, 9.532, 7.503], [6.145, 2.661, 8.042], [0.892, 7.412, 6.723], [7.179, 6.339, 8.73], [7.814, 2.162, 15.174], [1.197, 3.994, 9.426], [9.745, 0.845, 11.864], [2.012, 0.276, 8.96], [4.918, 3.121, 5.726], [5.388, 2.932, 15.758], [10.025, 1.533, 5.882], [1.949, 1.087, 10.362], [5.716, 6.294, 15.444], [5.16, 4.465, 9.523], [3.613, 2.255, 6.237], [3.334, 5.258, 11.178], [7.119, 8.729, 12.446], [2.022, 9.585, 22.687], [9.028, 7.914, 23.817], [0.289, 5.477, 22.209], [0.293, 6.186, 20.154], [9.04, 2.588, 21.57], [1.918, 10.2, 16.56], [9.038, 4.488, 22.714], [4.019, 5.576, 18.256], [0.192, 5.498, 18.098], [7.279, 6.669, 23.945], [0.419, 6.282, 16.295], [7.293, 8.888, 20.59], [5.527, 1.521, 23.391], [3.641, 8.804, 20.447], [7.389, 6.293, 20.257], [9.047, 1.775, 19.56], [1.972, 1.671, 19.516], [5.524, 9.79, 19.115], [3.77, 0.186, 23.224], [7.271, 0.185, 23.236], [5.526, 7.922, 23.81], [7.049, 6.494, 16.426], [3.774, 3.558, 21.171], [0.123, 0.72, 17.516], [8.955, 9.718, 19.011], [3.781, 9.108, 24.527], [2.705, 8.558, 13.357], [9.029, 1.518, 23.407], [7.275, 0.282, 19.519], [0.228, 0.225, 19.446], [3.724, 0.2, 19.5], [3.789, 5.48, 22.207], [3.746, 6.162, 20.254], [2.028, 1.522, 23.389], [7.292, 3.597, 21.158], [2.018, 7.015, 22.01], [5.2, 2.499, 17.673], [3.74, 1.018, 21.389], [3.47, 3.652, 17.918], [5.541, 1.814, 19.639], [2.02, 2.573, 21.565], [5.539, 4.494, 22.704], [0.75, 8.997, 15.326], [0.268, 0.184, 23.234], [5.52, 7.014, 22.005], [3.779, 6.667, 23.948], [8.24, 4.425, 12.602], [0.274, 9.104, 24.536], [2.013, 9.629, 18.632], [5.514, 7.99, 20.193], [7.268, 9.106, 24.536], [9.075, 7.051, 18.257], [2.038, 4.492, 22.706], [0.279, 6.663, 23.954], [7.303, 1.061, 21.414], [7.294, 5.478, 22.207], [0.663, 3.601, 17.719], [4.284, 6.062, 16.246], [10.175, 8.792, 12.512], [5.528, 9.586, 22.675], [7.285, 6.065, 13.054], [0.268, 1.026, 21.4], [7.283, 5.739, 18.303], [9.03, 7.912, 20.121], [5.539, 2.616, 21.592], [2.025, 7.917, 23.816], [3.835, 1.006, 17.675], [8.627, 0.415, 12.907], [0.287, 3.58, 21.15], [9.032, 7.01, 22.009], [9.022, 9.581, 22.69], [2.012, 7.662, 20.011], [2.032, 1.547, 15.994], [9.226, 2.434, 17.387], [5.575, 7.57, 14.471], [6.149, 5.14, 14.396], [9.203, 7.622, 16.012], [5.832, 4.373, 18.33], [8.81, 4.49, 17.998], [8.629, 9.096, 13.43], [2.149, 6.51, 18.277], [1.081, 9.276, 13.407], [7.454, 0.407, 15.847], [2.276, 5.524, 13.635], [0.358, 8.818, 20.398], [7.158, 1.144, 17.558], [5.518, 6.988, 18.501], [2.34, 7.024, 15.157], [4.592, 9.388, 14.06], [2.089, 2.428, 17.632], [3.388, 9.061, 15.885], [8.361, 9.494, 15.343]]}, "structure_after_r2SCAN": {"cell_angstrom": [10.5, 10.5, 30.0], "elements": "Si O Si O O O O Si Si Si O Si Si O O O O O Si O O O Si Si O O Si O O Si Si O Si O O O O O Si O O Si O O O O O Si Si O O O O Si Si O O O O O O Si Si O O O O Si O Si O O O Hf Hf O Hf Hf O Hf Hf O O O O O O O O O Hf Hf Hf O O O O O O O Hf Hf Hf Hf O O O O Hf O O O Hf O O Hf O O O O O Hf O O O O O Hf O O O O Hf O Hf Hf Hf Hf O O O O O Hf O Dy O O Dy O O Ga O Ga Ga O O O O Dy Dy Ga O O", "tags": "11111001000011011001110101010110000100111000010100101100000111001011101122211121121121111122211112121112121211111212221211212212111211111211122111111111111111111111", "positions_angstrom": [[6.272, 6.957, 9.91], [5.861, 0.283, 14.678], [2.041, 4.836, 12.133], [3.371, 1.279, 12.555], [7.287, 0.347, 10.338], [4.228, 0.771, 6.411], [3.615, 0.023, 8.766], [0.183, 5.173, 9.989], [8.544, 1.323, 6.527], [1.654, 8.799, 7.032], [7.317, 7.693, 6.508], [6.32, 3.353, 6.563], [8.559, 3.545, 11.193], [7.213, 3.07, 10.457], [10.498, 6.438, 8.952], [4.666, 6.952, 9.688], [9.223, 4.544, 10.12], [3.289, 8.769, 6.862], [4.272, 9.977, 7.381], [6.477, 8.54, 10.037], [0.784, 0.695, 12.566], [9.565, 2.324, 11.478], [1.027, 1.058, 6.243], [5.875, 3.06, 9.593], [3.034, 5.487, 8.428], [4.851, 2.108, 10.441], [7.544, 6.204, 7.151], [6.614, 6.215, 11.281], [8.376, 9.32, 8.392], [4.844, 1.436, 11.894], [6.176, 1.957, 14.514], [3.107, 3.1, 7.537], [0.102, 6.146, 7.373], [7.594, 2.522, 5.979], [7.888, 10.376, 6.111], [8.576, 7.012, 13.922], [9.104, 5.886, 6.844], [1.35, 9.315, 8.573], [1.947, 1.646, 11.862], [9.78, 0.069, 10.342], [0.761, 5.583, 11.437], [2.081, 4.222, 8.073], [1.308, 1.248, 7.848], [0.946, 4.78, 7.065], [2.177, 1.953, 5.464], [1.763, 3.216, 12.079], [8.712, 1.345, 8.172], [6.573, 9.643, 11.171], [7.343, 9.203, 7.112], [6.665, 4.953, 6.571], [5.814, 2.212, 12.951], [1.139, 9.95, 5.984], [5.195, 10.336, 11.753], [3.969, 5.513, 9.739], [8.544, 0.18, 9.296], [5.803, 9.532, 7.503], [6.145, 2.661, 8.042], [0.892, 7.412, 6.723], [7.179, 6.339, 8.73], [7.73, 1.944, 15.134], [1.198, 3.989, 9.421], [9.746, 0.762, 11.844], [2.012, 0.276, 8.96], [4.918, 3.121, 5.726], [5.235, 2.562, 15.659], [10.025, 1.533, 5.882], [1.919, 1.069, 10.354], [5.712, 5.935, 15.358], [5.182, 4.487, 9.517], [3.613, 2.255, 6.237], [3.306, 5.165, 11.159], [6.943, 8.826, 12.532], [2.047, 9.091, 22.535], [9.053, 7.42, 23.666], [0.314, 4.983, 22.057], [0.322, 5.716, 19.996], [9.064, 2.101, 21.423], [2.062, 9.894, 16.43], [9.063, 3.994, 22.563], [4.02, 5.139, 18.122], [0.178, 5.122, 17.913], [7.304, 6.175, 23.794], [0.408, 5.984, 16.161], [7.323, 8.439, 20.442], [5.551, 1.028, 23.24], [3.647, 8.342, 20.311], [7.437, 5.812, 20.111], [9.052, 1.337, 19.402], [1.997, 1.251, 19.39], [5.539, 9.342, 18.987], [3.794, -0.308, 23.073], [7.295, -0.308, 23.084], [5.551, 7.428, 23.659], [7.035, 6.247, 16.33], [3.801, 3.072, 21.04], [0.211, 0.388, 17.393], [8.98, 9.28, 18.84], [3.806, 8.614, 24.376], [2.741, 8.349, 13.212], [9.054, 1.024, 23.256], [7.292, -0.156, 19.354], [0.245, -0.219, 19.281], [3.736, -0.263, 19.355], [3.814, 4.987, 22.056], [3.726, 5.673, 20.115], [2.053, 1.028, 23.238], [7.315, 3.11, 21.018], [2.042, 6.521, 21.859], [5.186, 2.077, 17.557], [3.76, 0.53, 21.248], [3.463, 3.218, 17.862], [5.545, 1.359, 19.51], [2.047, 2.092, 21.421], [5.564, 4.0, 22.553], [0.827, 8.668, 15.241], [0.293, -0.31, 23.083], [5.544, 6.52, 21.853], [3.803, 6.173, 23.796], [8.301, 4.289, 12.586], [0.299, 8.61, 24.384], [2.032, 9.2, 18.484], [5.53, 7.557, 20.076], [7.293, 8.613, 24.384], [9.08, 6.644, 18.118], [2.063, 3.998, 22.554], [0.304, 6.169, 23.802], [7.325, 0.574, 21.265], [7.319, 4.984, 22.055], [0.645, 3.225, 17.576], [4.286, 5.73, 16.151], [10.159, 8.628, 12.42], [5.553, 9.093, 22.524], [7.252, 5.844, 13.063], [0.276, 0.537, 21.247], [7.291, 5.34, 18.136], [9.05, 7.461, 19.988], [5.564, 2.127, 21.456], [2.05, 7.423, 23.664], [3.841, 0.543, 17.533], [8.658, 0.293, 12.898], [0.31, 3.095, 21.012], [9.056, 6.517, 21.858], [9.047, 9.087, 22.538], [2.024, 7.192, 19.868], [2.084, 1.24, 15.85], [9.22, 2.044, 17.229], [5.588, 7.133, 14.271], [6.215, 4.734, 14.401], [9.229, 7.383, 15.913], [5.852, 3.955, 18.138], [8.808, 4.097, 17.782], [8.617, 8.948, 13.334], [2.17, 6.108, 18.103], [1.103, 8.997, 13.3], [7.407, 0.138, 15.674], [2.276, 5.361, 13.611], [0.38, 8.357, 20.242], [7.124, 0.754, 17.432], [5.516, 6.542, 18.417], [2.362, 6.782, 15.14], [4.702, 9.036, 13.824], [2.048, 2.056, 17.512], [3.517, 8.759, 15.717], [8.446, 9.297, 15.263]]}, "notes_on_the_results": {"known_limit": "Where our DFT code holds a lanthanide's 4f shell in the core, it uses pslibrary's PAW files with an added f projector. That projector was set by agreement with VASP, so a repeat in VASP isn't wholly independent. "}, "run_times": ["melt and quench of 2 cells with the learned potential PET-MAD, 64 runs (164 atoms): 2,379 to 7,115 s each on 4 vCPUs (AMD EPYC, Intel Xeon).", "r²SCAN relaxation in our DFT code, 128 runs (164 atoms): 133 to 1,207 s each on 16 vCPUs (AMD EPYC, Intel Xeon).", "HSE06 single point in our DFT code, 4 runs (164 atoms): 446 to 975 s each on 16 vCPUs (AMD EPYC, Intel Xeon)."]}